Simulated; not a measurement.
{"series": "The coherent twin boundary on (1 1 1) in zinc-blende InSb, by biaxial strain", "what_changes": "the biaxial strain", "about": "These values are gathered from the members' own records, and the series may have further members that aren't given here. A pair of members is compared in the methods that have both. The methods disagree on it if two put it in opposite orders, each by more than any stated margin, and it's otherwise too close to tell if one is within that margin. Signs are counted likewise. A percentage is null where the mean size is within the margin. Agreement between methods doesn't show that they're right.", "quantities": [{"quantity": "the fault's energy, in mJ/m²", "methods_and_checks": [{"for": ["−2% of biaxial strain", "+2% of biaxial strain"], "about": "r²SCAN relaxed a member in the DFT code, with plane waves and PAW, and any other functional is a single point on that structure, scaled to its own volume but for HSE06 and TASK. The strain lies in the fault's plane, and the crystal is free along the normal. Against measured intrinsic, I2 and single Shockley faults in 20 semiconductors, the median error was 10% (6 mJ/m²) in r²SCAN, 11% in HSE06, 18% in PBEsol and 29% in LDA. r²SCAN missed by a factor of 1.7 to 4.6 in ZnO, where it was low, and in GaN, InN, BeO, ZnS and ZnSe, where it was high. Other stackings' energies weren't checked. The effect of strain or of carriers hasn't been checked against measurements."}, {"for": ["none"], "about": "r²SCAN relaxed a member in the DFT code, with plane waves and PAW, and any other functional is a single point on that structure, scaled to its own volume but for HSE06 and TASK. Against measured intrinsic, I2 and single Shockley faults in 20 semiconductors, the median error was 10% (6 mJ/m²) in r²SCAN, 11% in HSE06, 18% in PBEsol and 29% in LDA. r²SCAN missed by a factor of 1.7 to 4.6 in ZnO, where it was low, and in GaN, InN, BeO, ZnS and ZnSe, where it was high. Other stackings' energies weren't checked."}], "members": [{"member": "−2% of biaxial strain", "r2SCAN": 13.1, "HSE06": 12.4, "PBEsol": 13.6, "LDA": 14.3}, {"member": "none", "note": "In HSE06 the DFT code warned of gap_may_close. That is a numerical caution on a cell with little or no gap, and not a finding.", "r2SCAN": 16.7, "HSE06": 15.5, "PBEsol": 17.0, "LDA": 18.2}, {"member": "+2% of biaxial strain", "note": "In HSE06 the DFT code warned of gap_may_close. That is a numerical caution on a cell with little or no gap, and not a finding.", "r2SCAN": 20.7, "HSE06": 19.0, "PBEsol": 20.8, "LDA": 22.6}], "agreement": {"margin": 2.0, "all methods": {"on_each_member's_sign": {"agree": 3, "disagree": 0}, "on_each_pair's_order": {"agree": 3, "disagree": 0}}, "HSE06 against r2SCAN": {"on_each_member's_sign": {"agree": 3, "disagree": 0}, "on_each_pair's_order": {"agree": 3, "disagree": 0}, "mean_difference": -1.2, "mean_absolute_difference_as_percent_of_the_mean_size": 7.1, "mean_absolute_difference_in_changes_between_members_as_percent_of_their_mean_size": 13.2}, "PBEsol against r2SCAN": {"on_each_member's_sign": {"agree": 3, "disagree": 0}, "on_each_pair's_order": {"agree": 3, "disagree": 0}, "mean_difference": 0.3, "mean_absolute_difference_as_percent_of_the_mean_size": 1.8, "mean_absolute_difference_in_changes_between_members_as_percent_of_their_mean_size": 5.3}, "LDA against r2SCAN": {"on_each_member's_sign": {"agree": 3, "disagree": 0}, "on_each_pair's_order": {"agree": 3, "disagree": 0}, "mean_difference": 1.53, "mean_absolute_difference_as_percent_of_the_mean_size": 9.1, "mean_absolute_difference_in_changes_between_members_as_percent_of_their_mean_size": 9.2}}}, {"quantity": "the narrowing of the gap in the repeated cell, in eV", "methods_and_checks": [{"for": ["−2% of biaxial strain", "+2% of biaxial strain"], "about": "Repeating the fault confines an edge that it doesn't bind, which lessens a narrowing or makes it negative. A lone fault has no such part. r²SCAN relaxed a member in the DFT code, with plane waves and PAW, and any other functional is a single point on that structure, scaled to its own volume but for HSE06 and TASK. Against 12 measured falls of an exciton's energy at stacking faults, HSE06's narrowing had a median error of 23% (0.03 eV). It was within 15% for six of seven faults in 4H-SiC and 78% too large for the (4,1) fault, and 31 to 52% too small in GaN, ZnO and GaAs. Other boundaries' levels weren't checked. Cells half as long again moved five narrowings by 0.02 eV (14%) on average, and more than doubled 3C-SiC's, which is polar. The effect of strain or of carriers hasn't been checked against measurements."}, {"for": ["none"], "about": "Repeating the fault confines an edge that it doesn't bind, which lessens a narrowing or makes it negative. A lone fault has no such part. r²SCAN relaxed a member in the DFT code, with plane waves and PAW, and any other functional is a single point on that structure, scaled to its own volume but for HSE06 and TASK. Against 12 measured falls of an exciton's energy at stacking faults, HSE06's narrowing had a median error of 23% (0.03 eV). It was within 15% for six of seven faults in 4H-SiC and 78% too large for the (4,1) fault, and 31 to 52% too small in GaN, ZnO and GaAs. Other boundaries' levels weren't checked. Cells half as long again moved five narrowings by 0.02 eV (14%) on average, and more than doubled 3C-SiC's, which is polar."}], "members": [{"member": "−2% of biaxial strain", "HSE06": -0.002, "r2SCAN": -0.003, "TASK": -0.003}, {"member": "none", "note": "In HSE06 the DFT code warned of gap_may_close. That is a numerical caution on a cell with little or no gap, and not a finding.", "HSE06": -0.01, "TASK": -0.003}, {"member": "+2% of biaxial strain", "note": "In HSE06 the DFT code warned of gap_may_close. That is a numerical caution on a cell with little or no gap, and not a finding.", "HSE06": 0.119, "r2SCAN": 0.16, "TASK": 0.06}], "agreement": {"margin": 0.01, "all methods": {"on_each_member's_sign": {"agree": 1, "disagree": 0, "too_close_to_tell": 2}, "on_each_pair's_order": {"agree": 2, "disagree": 0, "too_close_to_tell": 1}}, "TASK against HSE06": {"on_each_member's_sign": {"agree": 1, "disagree": 0, "too_close_to_tell": 2}, "on_each_pair's_order": {"agree": 2, "disagree": 0, "too_close_to_tell": 1}, "mean_difference": -0.0177, "mean_absolute_difference_as_percent_of_the_mean_size": 51.1, "mean_absolute_difference_in_changes_between_members_as_percent_of_their_mean_size": 51.2}, "r2SCAN against HSE06": {"on_each_member's_sign": {"agree": 1, "disagree": 0, "too_close_to_tell": 1}, "on_each_pair's_order": {"agree": 1, "disagree": 0}, "mean_difference": 0.02, "mean_absolute_difference_as_percent_of_the_mean_size": 34.7, "mean_absolute_difference_in_changes_between_members_as_percent_of_their_mean_size": 34.7}}}]}